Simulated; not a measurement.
{"formula": "Ba2Pd2Bi", "space_group": "Immm", "property": "Bader charges", "method": {"name": "r²SCAN+rVV10, with Bader's analysis of the density", "program": "our DFT code", "known_error": "In our tests on over 100 crystals, our DFT code's and VASP's mean charges of an element differed by 0.01 e in the median, and by about 0.3 e at most, in perchlorates, where our DFT code's match a calculation with all the electrons."}, "notes": ["A Bader charge is not an oxidation state: in a salt it's usually smaller, and in an alloy it also counts how the atoms share the space.", "Our own script averages the atoms' charges, and gives any maximum of the density on a bond between two like atoms of a non-metal or metalloid to those atoms.", "Electrons between the atoms, as in an electride, count as an atom's unless the density has a maximum there.", "The values leave out spin–orbit coupling."], "values": {"mean_charges_e": {"Ba": 1.2, "Pd": -0.82, "Bi": -0.75}, "mean_basin_volumes_Å3": {"Ba": 26.9, "Pd": 26.0, "Bi": 35.5}}, "structure": {"cell": {"a": 4.814, "b": 6.175, "c": 9.496}, "sites": [["Ba", "4i", 0, 0, 0.2947], ["Pd", "4g", 0, 0.2765, 0], ["Bi", "2b", 0, 0.5, 0.5]], "relaxed_in": "r²SCAN+rVV10", "starting_structure": "a calculated one from the Alexandria database"}, "ground_state": {"method": "r²SCAN+rVV10", "program": "our DFT code", "energy_above_hull_meV_per_atom": 78, "magnetic_order": "none"}, "run_times": {"this_property": ["Our DFT code, r²SCAN+rVV10 single point with Bader charges (5 atoms, 600 k-points): 20 s on 4 vCPUs (AMD EPYC)."]}}